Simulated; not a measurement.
{"step": "CH* → C* + H*", "face": "D0₂₃-ZrAl₃(110)", "about": "Part of a network of reactions for the thermal atomic layer deposition of ZrAl3 on itself. The slab was cut from the crystal at rev-vdW-DF2's lattice (a = 4.007, c = 17.296 Å), and is 8.6 Å thick, with its lowest 57% of atoms held and Al outermost. In rev-vdW-DF2 it had the lowest surface energy of 26 endings of 5 low-index faces that aren't polar, each in its smallest cell, at chemical potentials midway between those of the film's equilibria with its two neighbouring solids. In rev-vdW-DF2's tests of this slab with Cl, CO and an adatom, a finer k-mesh than the energies' moved an energy of adsorption by up to 0.03 eV (1.9%), a wider cell (where the site was the same) by 0.01 eV (0.7%), and more held layers by 0.05 eV (3.6%), where the percentages are of those energies' mean size. The film is taken to be this form of the crystal, though it may grow in another, or be amorphous.", "method": "Plane-wave PAW DFT in our DFT code. rev-vdW-DF2 made the structures and vibrations, from starts that learned potentials proposed, and r²SCAN+rVV10, optB88-vdW and RPBE are single points on those structures. optB88-vdW is close kin to rev-vdW-DF2, so their agreement shows little, and RPBE has no dispersion, so it binds large fragments too weakly. A star marks what is adsorbed. Each fragment is alone in its cell on a clean face, where a film that grows is crowded and rough. Energies are electronic, with no zero-point energy unless they say so. The slab is Al66Zr18, with its lowest 48 atoms held, in a cell of 1.47 nm² by 22.5 Å, with a dipole correction. Its k-mesh is 2×2 shifted for structures and 3×3 shifted for energies, which are extrapolated from a Gaussian smearing of 0.2 eV. Each energy had a search for lower electronic states. rev-vdW-DF2's also tested for a magnet, and the other methods have spin only where it found one. Wavenumbers are with the slab held still, so by the reduced mass the stretch of a bond to one of its atoms is too low, by up to about half where that atom is much the lighter. Reactants and products are each at their lowest found, and apart, from runs that aren't among those timed here. Atoms count as bonded within 1.22 times the sum of their covalent radii plus 0.1 Å, and hollows of different stacking aren't told apart.", "search": "The learned potential PET-MAD began 18 scans and 40 guesses with the bonds half made, and refined the lowest, which it also tried at 24 other places. Another learned potential climbed from 32 copies of the lowest tops. DFT tried 4 of the lowest paths, and a lower one may exist. Moves between sites and conformers are taken to be faster than the step. One calculator jumped between all these structures, which is the likely cause of any warning on its trajectory's energy.", "known_errors": ["Against 15 barriers of small molecules on Ru, Rh, Ir and NiAl, derived from measurements (three are those of functionals that match molecular beams, one of them RPBE), the mean absolute error was 0.41 eV (46% of the mean size) in rev-vdW-DF2, 0.50 (55%) in r²SCAN+rVV10, 0.35 (39%) in optB88-vdW and 0.16 (18%) in RPBE. On average rev-vdW-DF2 put the 7 from the gas 0.56 eV (77%) too low, the 5 splittings on the surface 0.29 eV (31%) too low and the 3 recombinations 0.28 eV (22%) too high. In rev-vdW-DF2, 29 differences between them of over 0.2 eV (0.87 on average) were 58% off, and 86% had the right sign. So rev-vdW-DF2 missed our pass mark (0.2 eV and 25%, with differences under 50% off and 85% right in sign). RPBE met it. Trends between faces are barely tested. No measured case had a halogen, a precursor or a large ligand, or was on Mo or a silicide.", "A random 162 steps were searched again on PET-MAD alone, about three times as hard and from another seed. In rev-vdW-DF2 its top was over 0.1 eV lower (about 14% of a typical barrier) in 24, and that much higher in 11. Only 10 of the lower ones were converged saddles that lead to the products, and those were at most 0.5 eV lower.", "As a test of the program alone, VASP made r²SCAN+rVV10 single points on the same structures for 1099 steps of smaller fragments without spin. Its barriers differed from our DFT code's by a mean 0.004 eV (0.6% of their mean size), and by at most 0.03."], "outcome": "The top is a saddle that was converged on DFT's forces, with a negative curvature along its mode. DFT relaxations from its two sides gave the structures before and after it. Those could stop at 0.05 eV/Å, so either may be a shelf and no true minimum.", "top_above_the_reactants_eV": {"rev-vdW-DF2": 1.62, "r²SCAN+rVV10": 1.88, "optB88-vdW": 1.62, "RPBE": 1.75, "range": "0.26 eV, 15% of their mean size (0.26 eV without RPBE)"}, "reaction_energy_eV": {"rev-vdW-DF2": 0.66, "r²SCAN+rVV10": 0.78, "optB88-vdW": 0.62, "RPBE": 0.76, "range": "0.16 eV, 23% of their mean size (0.16 eV without RPBE)", "signs": "agree"}, "rates": {"about": "By transition-state theory, at kT/h over the highest in free energy of the top and the two sides, with no tunnelling, diffusion or count of equivalent paths. Where two fragments meet, a constant is per site, and is to be multiplied by both coverages. The adsorbate's atoms vibrate harmonically on a rigid slab, with imaginary modes and those under 50 cm⁻¹ raised to that, which understates the entropy of what is loosely bound.", "°C": [200, 300, 400], "forward": {"rev-vdW-DF2_zero_point_change_to_the_top_eV": -0.13, "rev-vdW-DF2_prefactor_over_the_top_at_300_°C_per_s": "6.5e+12", "log10_rate_constant_per_s": {"rev-vdW-DF2": [-3.1, -0.3, 1.7], "r²SCAN+rVV10": [-5.8, -2.5, -0.2], "optB88-vdW": [-3.0, -0.2, 1.8], "RPBE": [-4.4, -1.4, 0.8], "range": [2.8, 2.3, 2.0], "range_without_RPBE": [2.8, 2.3, 2.0]}}, "backward": {"rev-vdW-DF2_zero_point_change_to_the_top_eV": -0.04, "rev-vdW-DF2_prefactor_over_the_top_at_300_°C_per_s": "1.1e+13", "log10_rate_constant_per_s": {"rev-vdW-DF2": [3.2, 4.9, 6.2], "r²SCAN+rVV10": [1.8, 3.8, 5.2], "optB88-vdW": [2.8, 4.7, 5.9], "RPBE": [2.9, 4.7, 6.0], "range": [1.4, 1.1, 1.0], "range_without_RPBE": [1.4, 1.1, 1.0]}}}, "in_rev-vdW-DF2": {"apart": {"CH*": "C to 2 Al and 2 Zr", "C*": "C to 2 Al and 2 Zr", "H*": "H to 2 Al"}, "along_the_path": {"before": {"eV_against_the_top_on_the_structures_mesh": -1.61, "parting_C1–H2_Å": 1.11, "bonded": "C to 2 Al and 2 Zr"}, "top": {"eV_against_the_top_on_the_structures_mesh": 0.0, "parting_C1–H2_Å": 1.59, "bonded": "C to 2 Al and 2 Zr; H to 1 Al and 1 Zr"}, "after": {"eV_against_the_top_on_the_structures_mesh": -0.62, "parting_C1–H2_Å": 2.52, "bonded": "C to 2 Al and 2 Zr; H to 2 Al and 1 Zr"}}, "at_the_top": {"bonds_to_the_slab_Å": {"C1–Al(s)": [1.91, 1.91], "C1–Zr(s)": [2.43, 2.47], "H2–Al(s)": [1.96], "H2–Zr(s)": [1.98]}, "bader_charge_e": -2.5, "bader_charges_e": {"C1": -2.06, "H2": -0.44}, "work_function_eV": {"clean": 4.21, "with_it": 4.2}, "d_band_centre_of_the_bonded_atoms_when_clean_eV": 1.24, "largest_move_of_a_slab_atom_Å": 0.99, "wavenumbers_cm-1": "1069i 263 295 603 776 1423", "structure_Å": "C1 0.00 0.00 0.16; H2 -0.01 -1.56 -0.14; Zr(s) 1.50 -1.23 -1.37; Zr(s) -1.25 1.45 -1.34; Al(s) 1.36 1.33 0.11; Al(s) -1.67 -0.82 0.58"}}, "notes_on_the_results": {"doubts": ["The top moves an atom of the slab by 0.99 Å, so it doesn't simply lie on the face as that was cut."]}, "run_times": ["a search for a fragment's poses with the learned potential PET-MAD (86 atoms): 81 s on 16 vCPUs (AMD EPYC).", "a search for a step's saddles with the learned potential PET-MAD (86 atoms): 642 s on 16 vCPUs (AMD EPYC).", "rev-vdW-DF2 search for a saddle and its ends in our DFT code, with the learned potential PET-MAD choosing the steps, 2 runs (86 atoms): 309 to 550 s each on 16 vCPUs (AMD EPYC).", "rev-vdW-DF2 relaxation of a slab in our DFT code (84 atoms): 34 s on 16 vCPUs (Intel Xeon).", "rev-vdW-DF2 single point on a slab in our DFT code, with a search for lower electronic states, 3 runs (84 to 86 atoms): 20 to 526 s each on 16 vCPUs (AMD EPYC, Intel Xeon).", "r²SCAN+rVV10 single point on a slab in our DFT code, with a search for lower electronic states, 2 runs (84 to 86 atoms): 74 to 249 s each on 16 vCPUs (AMD EPYC, Intel Xeon).", "optB88-vdW single point on a slab in our DFT code, with a search for lower electronic states, 2 runs (84 to 86 atoms): 82 to 95 s each on 16 vCPUs (Intel Xeon).", "RPBE single point on a slab in our DFT code, with a search for lower electronic states, 2 runs (84 to 86 atoms): 25 to 37 s each on 16 vCPUs (AMD EPYC, Intel Xeon).", "searches for saddles and their ends with a learned potential, and not DFT (86 atoms): 25 s on one shared H100.", "rev-vdW-DF2 force constants of an adsorbate by finite differences in our DFT code (86 atoms): 312 s on 16 vCPUs (Intel Xeon)."]}